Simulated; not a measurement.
{"property": "adsorption energy", "adsorbate": "Ta(NtBu)(NEtMe)3", "adsorbate_name": "(tert-butylimido)tris(ethylmethylamido)tantalum", "adsorbate_formula": "C13H33N4Ta", "surface": "α-cristobalite SiO₂(101) with 4.9 single silanols per nm²", "series": ["Adsorption of compounds of Ta on α-cristobalite SiO₂(101) with 4.9 single silanols per nm², changing the ligands", "Adsorption of Ta(NtBu)(NEtMe)3 on the metals, nitrides and oxides that meet in selective deposition, changing the surface"], "definition": "The energy of the slab with one adsorbate, less those of the relaxed clean slab and the free adsorbate, so that a negative one means binding. It has no zero-point, thermal or spin–orbit term.", "method": "Plane-wave PAW DFT, with a dipole correction and Gaussian smearing of 0.01 eV, extrapolated to none. r²SCAN+rVV10 relaxed the slabs at a cutoff of 570 eV with the Γ point. rev-vdW-DF2, RPBE-D3, HSE06-D3 and ωB97M-V are self-consistent single points on those structures, at 510 eV (570 for ωB97M-V). D3 is the dftd3 library's, with zero damping for RPBE and Becke–Johnson damping for HSE06. The free adsorbate is in a box, at Γ, relaxed from a conformer that the learned potential OrbMol chose. The DFT code's cutoffs are the middle of a smooth edge, and its single points have its search for lower electronic states. The slab's runs have no spin, and that with the adsorbate was tested for a magnetic state.", "slab": "The slab was cut from the bulk crystal, with two sheets of tetrahedra. Its lowest layers are held at the bulk's places, and their cut bonds are capped with H. Its top was annealed with the learned potential PET-MAD-S 1.6, and r²SCAN+rVV10 then chose among several forms. Its cell has 64 O, 32 Si and 16 H, and one adsorbate on one side, which is 0.61 per nm².", "search": "The learned potential PET-MAD with D3 and another learned potential proposed poses from 240 starts and 48 further moves. DFT took a few steps in 10 trials, and went on to relax 4. The search was for the whole molecule, and didn't look for its reactions, whose products may lie much lower. Starts were put in contact, so a barrier may lie between the gas and a structure here.", "known_errors": "Against 14 measured energies of small molecules on hydroxylated silica, r²SCAN+rVV10 failed our check. It missed them by 0.51 eV on average (95% of their mean), mostly binding too strongly, and changes between like cases by 0.30 eV (326%). The other methods' errors in the energies were 83% in rev-vdW-DF2, 78% in RPBE-D3, 101% in HSE06-D3 and 93% in ωB97M-V. All but one of those cases set a powder against the best site of a small patch of glass, which has deep hollows and strained Si. They leave out additions across a Si–O bond, by a rule made after the first results. On quartz, the one crystal, r²SCAN+rVV10's error was 5%. None of those adsorbates had Ta. In 76 adsorptions of molecules on silicon and, less often, its oxide and nitride, mostly weak ones, the mean differences from our values corrected to CCSD(T) were 8% (0.05 eV) for r²SCAN+rVV10, 10% for rev-vdW-DF2, 12% for ωB97M-V, 15% for RPBE-D3 and 17% for HSE06-D3. In 70 random cases, two searches that were at least as thorough as this one differed by over 0.05 eV in five (by up to 1.2 eV, or about 50%), and in a sixth only one of them found a minimum with the molecule whole. So a lower structure is missed in a few per cent or more. In 25 cases, 1.3 to 2 times the area moved the energy by 0.02 eV on average (1%), and 0.19 at most. In 27 cases on nine crystalline faces, a slab half as thick again moved it by 0.01 eV on average (1%) and 0.08 at most, but on rutile TiO₂(110) the thickness moved it by up to 0.3 eV (12%).", "adsorption_energy_eV": {"r²SCAN+rVV10": -1.15, "rev-vdW-DF2": -1.03, "RPBE-D3": -1.14, "HSE06-D3": -1.23, "ωB97M-V": -1.17}, "agreement": "The 5 functionals agree on the sign. They span 0.20 eV, or 17% of r²SCAN+rVV10's value.", "log10_of_the_desorption_rate_per_s": {"about": "Only an estimate, which takes the binding energy for the barrier. Its prefactor of 1e16 per second is assumed, and could be off by two or three powers of ten. Each 0.1 eV of error in the energy is about another, and r²SCAN+rVV10 mostly binds too strongly, so the true rate is probably higher, and may lie outside the range. A reaction may come first.", "150 °C": {"r²SCAN+rVV10": 2, "range_over_the_functionals": [1, 4]}, "300 °C": {"r²SCAN+rVV10": 6, "range_over_the_functionals": [5, 7]}}, "in_r²SCAN+rVV10": {"geometry": {"about": "A bond here is a distance within 0.4 Å of the sum of two covalent radii, or 0.3 Å with H.", "binding": "No atom of it is within bonding distance of the surface. It accepts 1 hydrogen bond.", "hydrogen_bonds_ang": [{"surface O–H···N": 1.65}], "height_of_its_lowest_C_over_the_outermost_O_ang": 1.09, "its_most_changed_bonds_free_and_adsorbed_ang": {"Ta–N": [[1.98, 2.06], [2.019, 1.997], [1.783, 1.77], [1.994, 1.981]], "C–N": [[1.457, 1.475], [1.454, 1.468], [1.434, 1.443], [1.454, 1.458]]}, "largest_move_in_the_slab_but_for_H_ang": {"O": 0.32}, "shortest_distance_to_its_periodic_images_ang": 4.34}, "parts_of_the_energy_eV": {"straining_the_slab": 0.21, "straining_the_adsorbate": 0.15, "between_its_periodic_images_without_the_slab": -0.02, "joining_the_two_in_those_shapes": -1.49}, "rVV10's_term_within_the_whole_eV": -0.65, "bader_charges_e": {"net_on_the_adsorbate's_atoms": 0.11, "at_its_closest_bonds_before_and_after": {"surface H (which had bonds to 1 O)": [0.62, 0.62], "adsorbate N (which had bonds to 2 C and 1 Ta)": [-1.24, -1.25]}}, "dipole_of_the_free_adsorbate_debye": 1.48, "shift_of_the_vacuum_level_on_adsorption_eV": -0.57, "other_relaxed_structures": [{"binding": "No atom of it is within bonding distance of the surface. It accepts 2 hydrogen bonds.", "energy_from_the_same_zero_eV": -1.14}], "structure": {"about": "In Å, from the slab's nearest atom, with z along the outward normal.", "cell_ang": [[12.857, 0.0, 0.0], [-2.052, 12.692, 0.0], [0.0, 0.0, 32.0]], "adsorbate": ["Ta -1.16 0.50 2.66", "C -4.84 -0.92 2.46", "C -4.36 0.54 2.36", "C -4.78 1.11 1.01", "C -4.99 1.36 3.49", "N -2.92 0.57 2.48", "H -4.41 -1.52 1.66", "H -5.93 -0.96 2.37", "H -4.55 -1.35 3.42", "H -5.86 1.05 0.88", "H -4.30 0.55 0.20", "H -4.47 2.16 0.92", "H -4.69 2.40 3.43", "H -6.08 1.31 3.43", "H -4.69 0.97 4.46", "C -1.88 -2.98 1.50", "C -1.43 -1.81 0.64", "N -0.48 -0.89 1.30", "C 0.79 -1.57 1.59", "H -2.29 -2.62 2.45", "H -1.07 -3.68 1.70", "H -2.67 -3.54 0.98", "H -2.30 -1.22 0.34", "H -0.97 -2.20 -0.28", "H 1.20 -2.02 0.67", "H 0.69 -2.36 2.34", "H 1.53 -0.86 1.95", "C -2.22 3.84 2.82", "C -0.73 3.68 2.65", "N -0.31 2.29 2.48", "C 1.14 2.21 2.34", "H -2.47 4.90 2.92", "H -2.57 3.32 3.72", "H -2.77 3.43 1.97", "H -0.39 4.26 1.78", "H -0.21 4.10 3.52", "H 1.66 2.56 3.25", "H 1.47 1.18 2.15", "H 1.50 2.81 1.50", "C -2.23 0.31 6.49", "C -1.84 -0.72 5.43", "N -0.85 -0.23 4.48", "C 0.48 -0.12 5.04", "H -2.99 -0.10 7.16", "H -1.38 0.61 7.10", "H -2.64 1.20 6.01", "H -2.73 -1.02 4.88", "H -1.44 -1.62 5.93", "H 0.83 -1.10 5.41", "H 1.20 0.21 4.29", "H 0.54 0.59 5.87"], "nearest_atoms_of_the_slab": ["H 0.00 0.00 0.00", "H 0.30 2.60 -0.50", "O 0.10 3.55 -0.51", "H -2.16 3.42 -0.47", "O -3.69 -1.00 -1.79", "O -3.07 3.50 -0.81", "O -5.27 -2.75 -0.47", "O 0.00 -4.16 -1.78", "O 0.36 0.44 -0.85", "O -1.21 -0.83 -2.66", "H -5.06 -3.69 -0.43", "O 1.12 -1.77 -2.22", "Si 0.29 -0.37 -2.24", "O -1.59 -5.90 -0.45", "H -3.93 -6.04 -0.45", "O -2.55 1.36 -2.32", "O -8.77 0.53 -0.36", "H 3.80 -0.39 -0.34", "O -2.58 -4.30 -2.22", "Si -2.68 -0.19 -2.77", "O -7.42 2.26 -1.78", "O -4.89 2.44 -2.46", "Si 1.03 -3.31 -2.70", "Si -4.97 -1.99 -1.88", "Si -1.26 -5.17 -1.87", "Si -3.33 2.77 -2.24", "H -3.33 5.88 -0.35", "O 4.23 -2.85 -0.76"]}}, "orbital_levels_from_the_vacuum_eV": {"about": "A thin slab's edges differ from a thick crystal's, and may be those of either face. An empty level within 1.2 eV of the vacuum is left out.", "r²SCAN+rVV10": {"clean_slab_over_the_whole_zone": {"highest_filled": -8.31, "lowest_empty": -1.59}, "free_adsorbate": {"highest_filled": -4.79}, "with_the_adsorbate_on_the_mesh": {"highest_filled": -4.91, "shares_of_those_on_the_adsorbate": [0.96]}}, "HSE06": {"clean_slab_over_the_whole_zone": {"highest_filled": -9.17, "lowest_empty": -1.4}, "free_adsorbate": {"highest_filled": -5.41}, "with_the_adsorbate_on_the_mesh": {"highest_filled": -5.51, "shares_of_those_on_the_adsorbate": [0.97]}}}, "runs_below": "They are those on the slab with its adsorbate, and any that ran out of memory. The references' had like inputs, and are left out with their warnings. The first steps were stopped after six on purpose, which the DFT code can call a failure.", "run_times": ["relaxations with a learned potential, and not DFT (163 atoms): 58 s on one shared H100.", "search for poses with the learned potential PET-MAD-S 1.6.0 and D3 (163 atoms): 2,410 s on 16 vCPUs (Intel Xeon).", "r²SCAN+rVV10 first steps from several poses in the DFT code, 3 runs (163 atoms): 345 to 798 s each on 8 vCPUs (AMD EPYC).", "r²SCAN+rVV10 relaxation, 4 runs (163 atoms): 186 to 1,036 s each on 8 vCPUs (AMD EPYC, Intel Xeon).", "run in the DFT code that needed more memory, 2 runs: 191 to 236 s each on 8 vCPUs (AMD EPYC).", "r²SCAN+rVV10 single point, 2 runs (163 atoms): 192 to 219 s each on 16 vCPUs (AMD EPYC).", "rev-vdW-DF2 and RPBE single points (163 atoms): 72 s on 8 vCPUs (AMD EPYC).", "HSE06 single point (163 atoms): 19 s on one H200.", "ωB97M-V single point (163 atoms): 25 s on one H200."]}